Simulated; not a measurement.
{"formula": "Mg3ZnO4", "space_group": "Cmmm", "property": "point defect", "of": {"defect": "Zn vacancy"}, "method": {"name": "r²SCAN supercell at one k-point, searched from several starting structures in PBEsol, corrected for its size, and set against HSE06's band edges", "program": "VASP 6.6.1, with our DFT code for the band edges and the permittivity, and pydefect 0.10.1 for the correction", "known_error": "This sort of defect wasn't checked systematically, but donors' levels deeper than 0.1 eV were 0.4 eV from measured ones on average, and anion vacancies' 0.6 eV, and localised holes were up to 0.8 eV too deep; formation energies were 0.5 eV off for Schottky and Frenkel pairs, nearly all in halides, and a like calculation of neutral oxygen vacancies was 0.8 eV off."}, "notes": ["Charges from +4 to −2 were calculated, in a supercell of 96 atoms whose images lie 10.3 Å apart. There, at one mean-value k-point, away from Γ, VASP relaxed 33 defect structures with PBEsol, and then, with r²SCAN, the best at each charge that the defect held. A relaxation stops, often at its first step in the second functional, once it is predicted to gain under 4 meV more in the first or 8 meV in the second, and that gain is counted. One that runs out of steps may have up to 50 meV left. The size correction (after Kumagai and Oba) uses a static permittivity of 12.0 to 12.8 by axis.", "At a charge of 0 or above, the vacancy's holes can bond the anions around it in many ways. So further starting structures brought those anions together, or moved one towards the empty site. The most promising new structures, if any, were also relaxed in r²SCAN, and count where it finds them clearly lower. A still lower one isn't ruled out.", "The remaining notes are on the crystal's structure and ground state.", "The gap in r²SCAN is typically 20 to 30% too narrow, by our tests."], "caution": "Some of these results are doubtful; see the notes after them.", "values": {"host_band_gap_eV": 5.29, "stable_charges": null, "transition_levels": [{"charges": "0/-1", "above_valence_band_eV": null, "below_conduction_band_eV": null}, {"charges": "-1/-2", "above_valence_band_eV": 1.36, "below_conduction_band_eV": 3.92, "kind": "hole localised at the defect"}], "formation_energy_with_fermi_level_at_valence_band_top_eV": {"+2": 3.89, "0": null, "-1": 4.81, "-2": 6.17}, "formation_energy_with_fermi_level_in_mid_gap_eV": 0.88, "growth_for_these_energies": {"favours_the_defect": "most", "chemical_potentials_from_elements_at_0_K_eV": {"Zn": -2.17}, "in_equilibrium_with": ["the phases into which the crystal would decompose, in its place", "O₂ gas at 1000 K and 1 bar", "solid ZnO from the Materials Project"]}, "opposite_growth": {"chemical_potentials_from_elements_at_0_K_eV": {"Zn": 0.0}, "in_equilibrium_with": ["the phases into which the crystal would decompose, in its place", "elemental Zn"], "adds_to_formation_energy_eV": 2.17}, "unpaired_electrons": {"-1": 1, "-2": 0}, "capture_of_a_carrier": {"charge_before": -1, "captures": "electron", "zero_phonon_line_eV": 3.92, "relaxation_energy_eV": 1.23, "mean_phonon_energy_meV": 63, "huang_rhys_factor": 19.5, "classical_barrier_to_nonradiative_capture_eV": 1.48, "emission_peak_if_radiative_eV": 2.7, "emission_width_at_300_K_eV": 0.72}}, "structure": {"cell": {"a": 5.965, "b": 8.44, "c": 2.987}, "sites": [["Mg", "2a", 0, 0, 0], ["Mg", "4f", 0.25, 0.25, 0.5], ["Zn", "2b", 0.5, 0, 0], ["O", "4h", 0.2452, 0, 0.5], ["O", "4i", 0, 0.2473, 0]], "relaxed_in": "r²SCAN", "starting_structure": "a calculated one from the Alexandria database"}, "ground_state": {"method": "r²SCAN", "program": "our DFT code", "energy_above_hull_meV_per_atom": 24, "magnetic_order": "none"}, "notes_on_the_results": {"notes": ["Aligned by the mean electrostatic potential, HSE06's valence-band top lies 0.94 eV below r²SCAN's, and its conduction-band bottom 0.16 eV above r²SCAN's, whose gap is 4.19 eV with the supercell's settings. Unless it is said below, a deep level stays put while those edges move, so its depth changes by that edge's shift.", "The level (0/−1) isn't given: a further hole may well be held like the one before it, but this method can't show how deeply. At the level (−1/−2) the hole is localised on a single O (one with 4 Mg and 1 Zn neighbours). Its energy is taken from the orbital that it empties, in the distorted cell with that orbital filled, since r²SCAN would spread it out, and moves with the valence-band top from r²SCAN to HSE06.", "At a charge of −2, its 6 nearest O (at first 2.13 Å away) move about 0.1 Å outwards. At a charge of +2, one O atom nearby moves 1.8 Å, into the empty site, and then has 2 O at 1.49 to 1.52 Å. At a charge of −1 the defect has the localised hole. 74% of its orbital is on one O. The O's 4 bonds to Mg, of 1.99 to 2.06 Å, lengthen by between 0.07 and 0.18 Å, and its bond to Zn, of 2.04 Å, lengthens by 0.14 Å.", "At a charge of 0 it or the atoms near it can rearrange, but the best such structure that was found misses being stable by 0.76 eV where it comes nearest: its 6 nearest O (at first 2.13 Å away) move by up to 0.2 Å outwards and 0.5 Å inwards.", "These energies put the crystal 24 meV per atom above its competing phases of other formulas, which is within the functional's error, so it is taken as level with them, which narrows the chemical potentials' range or fixes them.", "At a charge of −1 the defect can capture an electron from the conduction-band bottom, which frees 3.92 eV. The atoms then move, by 1.7 amu^½ Å in mass-weighted distance, and give 1.23 eV to phonons, so the emission peaks at 2.70 eV. Of that relaxation, 0.45 eV is the correction for the cell's size, mostly for the ions' polarisation beyond it. The motion and its forces are only those within the cell. By the forces that set off that motion, the phonons' mean energy is 63 meV, and so the Huang–Rhys factor is 19. That makes the band 0.66 eV wide at half its height in the cold, and 0.72 eV at 300 K. The two states' parabolas cross 1.5 eV up, which is the classical barrier to capture without light. Any error in HSE06's gap passes into these energies. Stiff modes rule the phonons' mean energy, so the Huang–Rhys factor is a lower bound. In our tests in GaN, this method's emission peaks were 0.15 to 0.9 eV too low.", "These further numbers aren't settled. By r²SCAN's own states, at +2, +1, 0 and −2, without the trapped one, (+1/−2) lies 0.60 eV above the valence-band top.", "With the Fermi level at the valence-band top, Mg on Zn's site and a distant vacancy of Mg together cost 1.5 eV less, so there this vacancy may turn into such a pair. By this method a hole also traps itself in the perfect crystal, by 0.63 eV, so no more than the rest of its depth binds it to the defect. Whether a charge more positive than 0 is stable isn't known, since that turns on an energy that this method can't give.", "These numbers aren't settled, and are only for information. The charges that came out stable are +2, −1 and −2. With the Fermi level at the valence-band top, the formation energy came out at 4.37 eV at a charge of +1 and 4.65 eV or less at 0. A bound isn't a run's energy, but that of the next charge with a weakly bound carrier added. Counted from the valence-band top, the runs put the level (+2/−1) at 0.30 eV.", "O₂ is taken as no richer than at 1000 K and 1 bar, and all else is at 0 K. With the Fermi level less than 2.20 eV below the conduction-band bottom its energy is below zero, so it would form until it had pushed the Fermi level back.", "Only the nearest neighbours are listed, so longer bonds may be left out. HSE06 often makes so wide a gap too narrow, by a few tenths of an eV or, in the widest, by over 2 eV, so levels may lie further from one edge or both than is given, and one just inside the true gap may be missed. The edges' error also passes into the formation energies of charged states, and of those with a shallow or localised carrier.", "Another form of this crystal is 1 meV per atom lower, so this one may be unstable to a distortion that this supercell can't hold."]}, "run_times": {"this_property": ["Our DFT code, r²SCAN single point (8 atoms, 120 k-points): 3 s on 4 vCPUs (AMD EPYC).", "Our DFT code, HSE06 single point with band energies (8 atoms, 105 k-points, bands at 4 k-points): 17 s on 16 vCPUs (Intel Xeon).", "Our DFT code, r²SCAN single point with band energies (8 atoms, 250 k-points, bands at 4 k-points): 4 s on 4 vCPUs (AMD EPYC).", "Our DFT code, r²SCAN DFPT Γ-point phonons, permittivity and Born charges with their ground state (8 atoms, 120 k-points, further k-points of its own for the field's response): 10 s on 16 vCPUs (AMD EPYC).", "pydefect, finite-size charge corrections, 33 runs: 2 to 4 s each on 4 vCPUs, summing to 87 s.", "Its runs, timed or not, include those on the perfect crystal, and any on an element, but not those behind its hull of competing phases."]}}